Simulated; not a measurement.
{"property": "segregation of a dopant, solute or vacancy to a planar fault", "host": "Re", "host_structure": "hcp", "fault": "I2 stacking fault on (0 0 0 1)", "guest": "V on a site of Re", "series": ["Guests on sites of Re at the I2 stacking fault on (0 0 0 1) in hcp Re"], "definition": "A segregation energy is that of the cell with the guest at a site, less that with it at the reference, 12.3 Å from the fault's middle. A negative one means that the fault binds the guest.", "method": "r²SCAN, with plane waves and PAW, in a fixed periodic cell of 144 sites, in which the faults lie 27 Å apart and the guest 9.6 Å from its images. The learned potential PET-MAD, which knows no charge, relaxed 15 starts, with the guest or its neighbours pushed off each site. r²SCAN relaxed every atom, from each ideal site, keeping each start's symmetry. The plane waves faded out smoothly about a cutoff of 420 eV, with Gaussian smearing of 0.2 eV, and energies are taken to zero width. It was relaxed on 4×4×1 k-points, and its energy is on 7×7×2. The DFT code's search for lower electronic states ran on each final structure, on the coarser mesh, and included magnetic ones. PBEsol and RPBE repeated the main sites as single points on r²SCAN's structures, at 360 and 360 eV. The structures were scaled by 0.997 for PBEsol and 1.009 for RPBE, which brings the pure host to that functional's own volume. There is no spin–orbit coupling, and no vibration or temperature. Neighbours are listed out to 3.34 Å, or to 1.22 times the nearest one's distance if that is more.", "known_errors": "No segregation energy has been checked directly. The changes that they imply in an intrinsic fault's energy missed their check against four measured alloys of Cu and Ag, with 5 to 10% of solute: all fell, as measured, but the median error was 75% (8 mJ/m²), and the three of Cu fell too far. Wider or longer cells, or denser k-meshes, moved the energies of ten substitutional solutes in nonmagnetic elemental metals by 0.005 eV (5%) on average, and at most by 0.02. Larger cells weren't tried in compounds. A search with three times the starts and no symmetry changed one of 13 cases drawn at random, none of them an interstitial, by over 0.01 eV. That was Ni in TiN, by 0.06, which can leave its site in several directions. A metal's expansion is an estimate, corrected by the finer mesh's stress and a guessed stiffness, and can differ by 0.05 Å from its relaxed structure's.", "segregation_energy_on_the_site_nearest_the_fault's_middle_eV": {"r2SCAN": -0.376, "PBEsol": -0.327, "RPBE": -0.323}, "agreement": "The methods agree on the sign. They span 0.053, or 15% of their mean size.", "sites": [{"height_ang": -1.11, "segregation_energy_eV": {"r2SCAN": -0.376, "PBEsol": -0.327, "RPBE": -0.323}, "r2SCAN": {"without_the_guest": {"stacking": "cubic", "neighbours_ang": "3 Re at 2.731, 9 Re at 2.759", "bader_charge_e": -0.03}, "neighbours_ang": "3 Re at 2.716, 6 Re at 2.771, 3 Re at 2.785", "move_off_the_site_ang": 0.04, "bader_charge_e": 1.07, "segregation_on_the_coarser_mesh_eV": -0.382}}, {"height_ang": -3.36, "segregation_energy_eV": {"r2SCAN": -0.143, "PBEsol": -0.114, "RPBE": -0.117}, "r2SCAN": {"without_the_guest": {"stacking": "hexagonal", "neighbours_ang": "3 Re at 2.728, 9 Re at 2.759", "bader_charge_e": 0.03}, "neighbours_ang": "1 Re at 2.725, 2 Re at 2.731, 6 Re at 2.753, 1 Re at 2.789, 2 Re at 2.799", "move_off_the_site_ang": 0.07, "bader_charge_e": 1.1, "segregation_on_the_coarser_mesh_eV": -0.146}}, {"height_ang": -5.58, "segregation_energy_eV": {"r2SCAN": 0.003}, "r2SCAN": {"without_the_guest": {"stacking": "hexagonal", "neighbours_ang": "3 Re at 2.728, 3 Re at 2.749, 6 Re at 2.759", "bader_charge_e": 0.0}, "neighbours_ang": "1 Re at 2.725, 2 Re at 2.735, 3 Re at 2.752, 2 Re at 2.757, 2 Re at 2.762, 2 Re at 2.768", "move_off_the_site_ang": 0.04, "bader_charge_e": 1.08, "segregation_on_the_coarser_mesh_eV": 0.003}}, {"height_ang": -10.04, "segregation_energy_eV": {"r2SCAN": 0.007}, "r2SCAN": {"without_the_guest": {"stacking": "hexagonal", "neighbours_ang": "3 Re at 2.735, 3 Re at 2.747, 6 Re at 2.759", "bader_charge_e": 0.0}, "neighbours_ang": "1 Re at 2.729, 2 Re at 2.744, 2 Re at 2.749, 3 Re at 2.755, 2 Re at 2.763, 2 Re at 2.770", "move_off_the_site_ang": 0.03, "bader_charge_e": 1.09, "segregation_on_the_coarser_mesh_eV": 0.006}}, {"height_ang": -12.28, "role": "the reference", "stands_at_eV": 0.0, "r2SCAN": {"without_the_guest": {"stacking": "hexagonal", "neighbours_ang": "3 Re at 2.735, 3 Re at 2.747, 6 Re at 2.759", "bader_charge_e": 0.0}, "neighbours_ang": "1 Re at 2.732, 4 Re at 2.748, 3 Re at 2.754, 2 Re at 2.761, 2 Re at 2.770", "move_off_the_site_ang": 0.03, "bader_charge_e": 1.09}}], "change_in_the_fault's_energy_for_each_percent_of_those_sites_mJ_per_m2": {"about": "It's an estimate for dilute guests spread at random, with no segregation. One part sums the energies on the 6 atomic planes of Re nearest the fault, and is uncertain by about 1.0, from the reference alone. The other is from the clean fault's energies in the DFT code under biaxial strains of ±2%, as each per cent changes the lattice by −0.018%, taken as alike along all axes.", "r2SCAN": -25.0, "its_parts": {"from_the_sites": -25.1, "from_the_lattice": 0.1}}, "relaxation_volume_at_the_reference_from_the_cell's_pressure_r2SCAN_ang3": -0.8, "clean_fault_r2SCAN": {"energy_mJ_per_m2": 201, "expansion_along_the_normal_ang": 0.01, "volume_for_each_site_ang3": 14.71}, "perfect_crystal_r2SCAN": {"space_group": "P6_3/mmc (194)", "unstrained_cell_to_which_the_indices_refer": {"a_ang": 2.759, "b_ang": 2.759, "c_ang": 4.461, "alpha": 90.0, "beta": 90.0, "gamma": 120.0}, "bulk_modulus_at_fixed_shape_and_sites_GPa": 387}, "structures_r2SCAN": {"about": "The atoms are those nearest the guest, in Å from it, with z along the fault's normal.", "cell_ang": [[8.276, -4.778, 0.0], [0.0, 9.557, 0.0], [-1.379, -0.796, 26.776]], "at_a_height_of_-1.11_ang": ["V 0.000 0.000 0.000", "Re 1.393 0.804 2.189", "Re 0.001 -1.608 2.189", "Re -1.392 0.805 2.189", "Re 1.389 2.397 -0.056", "Re 2.770 0.004 -0.056", "Re -1.381 -2.401 -0.056", "Re -2.770 0.004 -0.056", "Re 1.382 -2.402 -0.056", "Re -1.389 2.398 -0.056", "Re -1.367 -0.789 -2.291", "Re 0.003 1.584 -2.292", "Re 1.373 -0.789 -2.292", "Re -2.740 -1.582 2.162", "Re 2.742 -1.582 2.163", "Re 0.001 3.165 2.163", "Re 0.003 -3.177 -2.290", "Re -2.749 1.591 -2.290", "Re 2.756 1.591 -2.291", "Re -0.001 -0.001 -4.535", "Re -1.380 -0.797 4.419", "Re -0.002 1.589 4.423", "Re 1.375 -0.796 4.423", "Re -1.378 -3.993 2.175", "Re 1.378 -3.992 2.175", "Re -4.147 0.803 2.175", "Re -2.768 3.190 2.175", "Re 0.000 4.776 -0.040", "Re 4.137 -2.388 -0.040", "Re 4.140 2.390 -0.040"], "at_the_reference": ["V 0.000 0.000 0.000", "Re 1.362 0.787 2.234", "Re -0.017 -1.598 2.235", "Re -1.392 0.785 2.235", "Re 1.373 2.382 -0.022", "Re 2.749 -0.002 -0.022", "Re 1.365 -2.391 -0.022", "Re -1.388 2.378 -0.022", "Re 1.358 0.784 -2.265", "Re -1.382 -2.391 -0.022", "Re -2.761 -0.002 -0.022", "Re -0.016 -1.592 -2.266", "Re -1.387 0.782 -2.266", "Re 2.735 -1.596 2.207", "Re -0.014 3.167 2.207", "Re 2.738 -1.597 -2.242", "Re -0.014 3.170 -2.242", "Re -2.766 -1.597 2.210", "Re -2.769 -1.599 -2.245", "Re -0.011 -0.006 4.461", "Re -0.009 -0.005 -4.515", "Re 2.751 3.177 -2.249", "Re 4.127 0.794 -2.249", "Re 1.362 -3.994 2.216", "Re -2.778 3.177 2.216", "Re 4.131 2.385 -0.015", "Re -0.009 4.773 -0.015", "Re 4.129 -2.395 -0.015", "Re -1.392 -3.996 2.214", "Re -4.156 0.793 2.214"]}, "run_times": ["r²SCAN relaxation of the perfect crystal, in the DFT code (2 atoms): 23 s on 8 vCPUs (AMD EPYC).", "r²SCAN relaxation of a fault, with single points of it and of the perfect crystal, in the DFT code (12 atoms): 305 s on 16 vCPUs (AMD EPYC).", "a search of a guest's sites and forms on the learned potential PET-MAD (144 atoms): 53 s on 16 vCPUs (AMD EPYC).", "r²SCAN runs of the wide cell without a guest, in the DFT code, 2 runs (144 atoms): 229 to 672 s each on 16 vCPUs (AMD EPYC, AMD EPYC 9755).", "r²SCAN relaxation and single point of a guest at one site, in the DFT code (144 atoms): 7,511 s on 32 vCPUs (Intel Xeon).", "r²SCAN relaxation and single point of a guest at one site, in the DFT code, 5 runs (144 atoms): 3,843 to 8,358 s each on 16 vCPUs (Intel Xeon).", "PBEsol search for the perfect crystal's volume, in the DFT code (2 atoms): 11 s on 8 vCPUs (AMD EPYC).", "PBEsol single points on r²SCAN's structures, in the DFT code, 3 runs (144 atoms): 1,265 to 3,370 s each on 16 vCPUs (AMD EPYC, Intel Xeon).", "RPBE search for the perfect crystal's volume, in the DFT code (2 atoms): 14 s on 8 vCPUs (AMD EPYC).", "RPBE single points on r²SCAN's structures, in the DFT code, 3 runs (144 atoms): 1,272 to 3,366 s each on 16 vCPUs (AMD EPYC, Intel Xeon)."]}